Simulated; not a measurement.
{"defect": "a vacancy of Si", "place": "5.8 Å into the 4H-SiC from interface 1, the Si face, (0001), of 4H-SiC under SiO₂", "stack": "SiO₂ on the polar faces of 4H-SiC (model 3)", "series": ["the Si vacancy in a stack of SiO₂ on the polar faces of 4H-SiC (model 3), by its depth at interface 1, the Si face, (0001), of 4H-SiC under SiO₂"], "model": "The clean cell has 280 atoms and is 11.1 × 11.1 Å in the plane. It repeats 15 Å of 4H-SiC and 12 Å of amorphous SiO₂, with no vacuum. In the plane the 4H-SiC has r²SCAN's lattice constant (a = 3.078 Å). The film is one small, fully bonded network of about 2.2 g/cm³, which stands in for the glass. Interface 1 has 11 Si–O bonds to the film, with one C adatom on a hollow between three Si (the H3 site). Interface 2 has six C–Si and three C–O bonds to the film. The cell is one of 48 networks that were annealed by switching bonds under a model of springs, with eight H atoms on chosen sorts of site. The learned potential PET-MAD relaxed the lowest, and r²SCAN chose among eight for a low energy, a clean gap, a small field in the channel and a usual density. The cell was aged until 47 anneals and pushes with PET-MAD proposed nothing that r²SCAN put 0.01 eV lower. r²SCAN then relaxed its atoms and its period. A real interface has many local structures, and this is only one.", "method": "Plane-wave PAW DFT in our DFT code, with waves that fade out about a cutoff of 510 eV and end at 561, the one k-point (¼, ¼, ¼) and 0.01 eV of Gaussian smearing. The meta-GGA r²SCAN and the screened hybrid HSE06 each relaxed all the atoms, at a fixed lattice. The learned potential PET-MAD, which knows no charge, relaxed 78 starts near this site and proposed 22 forms. Rough neutral single points, and then the relaxed states' orbitals, suggested which charges could be stable with the Fermi level between about -0.3 and 3.4 eV on HSE06's scale below. No charge past ±4 was tried, nor past ±2 in a cell that differs from the clean one only by an O atom or an added H. r²SCAN relaxed the likeliest forms, and some that were built by rule, with the charge +4, +2, +1, 0, −1, −2, −3 or −4. In each charge that it held, it also relaxed any new form among the lowest two that another learned potential found from those forms and 32 or more distortions. That search had two rounds, whose starts and forms are counted together, repeats included. The second had more and other distortions, and handed up to twice as many forms to r²SCAN. HSE06 relaxed the lowest of them and further starts, with the charge +2, +1, 0, −1, −2, −3 or −4. Each charge's lowest state was then solved again, in every functional, with a free spin and a search for lower electronic states. A charge counts only if it stays at the defect. Its periodic images are removed by this study's own solution of Komsa and Pasquarello's model, with a Gaussian charge and a fitted dipole between layers of calculated permittivity, lined up at the far atoms. As a check, HSE06 relaxed each state again in a cell of twice the area, without that search. A layer's band edges are calculated apart, in the same functional on a k-mesh, and lined up by the potential at its inner atoms. They are the bulk material's, and lack a thin layer's confinement, though a monolayer's are those of the lone sheet. A crystal's have r²SCAN's shift from spin–orbit coupling, which nothing else has, and a glass's lie in the tails of its bands. No energy has vibrations or temperature.", "known_errors": "Against 10 measured levels of dangling bonds at Si and SiC under SiO₂, HSE06 was 0.58 eV off on average (28% of the gap). That failed our check, as it did no better between like cases than predicting no change. On Si its +1/0 levels were on average 0.31 eV too low (28%), and its 0/−1 levels 0.13 eV too high (12%). On SiC those of a C adatom over a second-layer C, which may not be the measured centre, were 2.01 eV too high (62%). On the hollow site, which was tried afterwards, its +1/0 level was 0.43 eV too low (13%), and its 0/−1 level 0.92 eV too high (28%). Against 46 measured levels of main-group defects in bulk crystals, placed in the middle of such stacks' channels, HSE06 gave a value for 43, and was 0.13 eV off on average (7% of the gap). That missed our marks, but beat predicting no change between like cases. Against 24 measured levels of transition metals placed likewise, HSE06 was 0.18 eV off on average (13% of the gap). That passed our check. Against 9 measured levels in insulators, which are less surely assigned, HSE06 gave a value for 7, and was 0.54 eV off on average (8% of the insulator's calculated gap), mostly too low. That missed our marks, but beat predicting no change between like cases. Against 36 measured valence offsets at insulators, HSE06 was 0.73 eV off on average (36% of their size), mostly too low. That missed our marks, but beat predicting no change between like cases. HSE06's isotropic hyperfine couplings were a median of 22% from 9 measured ones. That missed our marks, but beat predicting no change between like cases. This stack's HSE06 barrier for holes from 4H-SiC into amorphous SiO₂, at its (0001) face, is 0.30 eV (11%) under the median of 4 laboratories' measurements, which span 1.1 eV. This stack's HSE06 barrier for electrons from the valence edge of 4H-SiC into amorphous SiO₂, at its (0001) face, is 1.05 eV (18%) under one laboratory's measurement. A 4×4 k-mesh moved r²SCAN's formation energies of seven defects by up to 0.03 eV (about 1%) in a stack on Si that is 12 Å wide, and a Si vacancy's by 0.18 eV (about 5%) in one of 11 Å. The search for forms had one round unless the method says two, and it can miss a lower one, above all in a glass. After one round, a harder search put some charge over 0.1 eV lower in r²SCAN in 18 of 70 random defects, by 0.55 eV on average (19% of those formation energies) and up to 1.3. After two, a third round did so in 8 of 50 others, by 0.47 eV on average (23% of those formation energies) and up to 1.0. A state with fewer than two unpaired electrons had our DFT code's light search for lower electronic states, and its standard one lowered none of 180 such states. In 139 defects, VASP's r²SCAN levels on the same structures differed by 0.02 eV on average (0.8% of the first layer's HSE06 gap).", "notes": ["In HSE06's charge +2, +1 and 0 a neighbouring C has moved into the vacant site and left its own, which makes another defect. So a level between such a charge and another joins two different defects.", "In HSE06 these atoms have left their sites in the clean stack, by up to 3.0 Å: in charge +1, C97. The energies and levels of such a charge include that rearrangement.", "At a level outside the gap of 4H-SiC, one of the two charges would in time give its carrier to those bands. It stays at the defect here, since this thin cell's gap is wider or its own atoms hold it."], "conventions": "Edges, levels and orbitals count from each functional's own valence edge of 4H-SiC, where that layer comes nearest to the defect. A formation energy has the Fermi level there, and exchanges atoms with Si. A solid element has its r²SCAN structure, a dense k-mesh, and no spin unless it's Cr, Mn, Fe, Co or Ni. Atoms keep their numbers in the clean stack. The near atoms' places count from the defect's centre, with z across the layers. Each is at its periodic image nearest that, so a bond may cross the cell's edge. An IAO charge is an atom's charge in our DFT code's intrinsic atomic orbitals. A distortion includes any shift of whole layers against each other, which so small a cell can exaggerate.", "the_site_in_the_clean_stack_in_HSE06": {"atoms": [{"atom": "Si114", "bonds_angstrom": ["C 1.861", "C 1.882", "C 1.884", "C 1.887"], "bond_angles_degrees": [108.2, 108.6, 108.7, 110.0, 110.6, 110.7], "iao_charge": 1.06}], "distances_between_its_neighbours_angstrom": [3.03, 3.04, 3.05, 3.09, 3.1, 3.1]}, "band_edges_eV": {"HSE06": {"4H-SiC": {"valence": 0.0, "conduction": 3.13}, "amorphous SiO₂": {"valence": -2.44, "conduction": 5.03}}, "HISS": {"4H-SiC": {"valence": 0.0, "conduction": 3.67}, "amorphous SiO₂": {"valence": -2.81, "conduction": 5.73}}, "TASK": {"4H-SiC": {"valence": 0.0, "conduction": 2.96}, "amorphous SiO₂": {"valence": -2.22, "conduction": 6.28}}, "r²SCAN": {"4H-SiC": {"valence": 0.0, "conduction": 2.6}, "amorphous SiO₂": {"valence": -2.0, "conduction": 4.36}}, "G₀W₀ from HSE06, in the bulk crystal, on HSE06's scale, with no like correction to the defect's levels": {"known_error": "G₀W₀'s edges aren't shown to be better than the hybrids'. It has no vertex terms or vibrations, its gap of Si is 1.41 eV, or 26% over the 1.12 measured at room temperature, and a start from r²SCAN made seven crystals' gaps 6 to 15% narrower.", "4H-SiC": {"valence": -0.68, "conduction": 3.01}}}, "lowest held charges as the Fermi level rises through the gap of 4H-SiC": {"HSE06": ["+2", "+1", "0", "−1", "−2", "−3"], "HISS": ["+2", "+1", "−1", "−2", "−3"], "TASK": ["+2", "+1", "−1", "−2", "−3"], "r²SCAN": ["+2", "+1", "−1", "−2", "−3"]}, "charge_transition_levels": [{"charges": "+2/+1", "eV": {"HSE06": 1.34, "HISS": 1.51, "TASK": 1.1, "r²SCAN": 0.96}, "against 4H-SiC": {"in the gap": ["HSE06", "HISS", "TASK", "r²SCAN"]}, "in_HSE06": {"both_charges_can_be_the_lowest": true, "mass_weighted_distortion_angstrom_root_u": 0.8, "from the edges of 4H-SiC, eV": {"over_valence": 1.34, "under_conduction": 1.8}, "from the edges of amorphous SiO₂, eV": {"over_valence": 3.78, "under_conduction": 3.69}, "at the fixed atoms of charge +2": {"vertical_level_eV": 1.69, "relaxation_energy_eV": 0.36}, "at the fixed atoms of charge +1": {"vertical_level_eV": 0.96, "relaxation_energy_eV": 0.38}, "eV in a cell of twice the area": 1.35}}, {"charges": "+1/0", "eV": {"HSE06": 2.06, "HISS": 2.37, "TASK": 1.86, "r²SCAN": 1.67}, "against 4H-SiC": {"in the gap": ["HSE06", "HISS", "TASK", "r²SCAN"]}, "in_HSE06": {"both_charges_can_be_the_lowest": true, "mass_weighted_distortion_angstrom_root_u": 2.1, "from the edges of 4H-SiC, eV": {"over_valence": 2.06, "under_conduction": 1.08}, "from the edges of amorphous SiO₂, eV": {"over_valence": 4.5, "under_conduction": 2.97}, "at the fixed atoms of charge +1": {"vertical_level_eV": 2.6, "relaxation_energy_eV": 0.54}, "at the fixed atoms of charge 0": {"vertical_level_eV": 1.5, "relaxation_energy_eV": 0.56}, "eV in a cell of twice the area": 2.08}}, {"charges": "+1/−1", "eV": {"HSE06": 2.19, "HISS": 2.34, "TASK": 1.48, "r²SCAN": 1.55}, "against 4H-SiC": {"in the gap": ["HSE06", "HISS", "TASK", "r²SCAN"]}}, {"charges": "0/−1", "eV": {"HSE06": 2.32, "HISS": 2.31, "TASK": 1.1, "r²SCAN": 1.43}, "against 4H-SiC": {"in the gap": ["HSE06", "HISS", "TASK", "r²SCAN"]}, "in_HSE06": {"both_charges_can_be_the_lowest": true, "mass_weighted_distortion_angstrom_root_u": 9.5, "note": "The two charges differ in their bonds, so the distortion and any relaxation energy include that rebonding, which may have a barrier.", "from the edges of 4H-SiC, eV": {"over_valence": 2.32, "under_conduction": 0.82}, "from the edges of amorphous SiO₂, eV": {"over_valence": 4.76, "under_conduction": 2.71}, "at the fixed atoms of charge 0": {"vertical_level_eV": 3.08, "relaxation_energy_eV": 0.77}, "at the fixed atoms of charge −1": {"vertical_level_eV": 1.1, "relaxation_energy_eV": 1.21}, "eV in a cell of twice the area": 2.29}}, {"charges": "−1/−2", "eV": {"HSE06": 2.5, "HISS": 2.93, "TASK": 2.09, "r²SCAN": 2.11}, "against 4H-SiC": {"in the gap": ["HSE06", "HISS", "TASK", "r²SCAN"]}, "in_HSE06": {"both_charges_can_be_the_lowest": true, "mass_weighted_distortion_angstrom_root_u": 1.0, "from the edges of 4H-SiC, eV": {"over_valence": 2.5, "under_conduction": 0.64}, "from the edges of amorphous SiO₂, eV": {"over_valence": 4.94, "under_conduction": 2.53}, "at the fixed atoms of charge −1": {"vertical_level_eV": 2.88, "relaxation_energy_eV": 0.38}, "at the fixed atoms of charge −2": {"vertical_level_eV": 2.13, "relaxation_energy_eV": 0.37}, "eV in a cell of twice the area": 2.54}}, {"charges": "−2/−3", "eV": {"HSE06": 2.91, "HISS": 3.33, "TASK": 2.57, "r²SCAN": 2.56}, "against 4H-SiC": {"in the gap": ["HSE06", "HISS", "TASK", "r²SCAN"]}, "in_HSE06": {"both_charges_can_be_the_lowest": true, "mass_weighted_distortion_angstrom_root_u": 1.0, "from the edges of 4H-SiC, eV": {"over_valence": 2.91, "under_conduction": 0.23}, "from the edges of amorphous SiO₂, eV": {"over_valence": 5.35, "under_conduction": 2.12}, "at the fixed atoms of charge −2": {"vertical_level_eV": 3.29, "relaxation_energy_eV": 0.38}, "at the fixed atoms of charge −3": {"vertical_level_eV": 2.54, "relaxation_energy_eV": 0.36}, "eV in a cell of twice the area": 2.87}}, {"charges": "−3/−4", "eV": {"HSE06": 3.48, "HISS": 4.02, "TASK": 3.07, "r²SCAN": 3.03}, "against 4H-SiC": {"over the conduction edge": ["HSE06", "HISS", "TASK", "r²SCAN"]}, "in_HSE06": {"both_charges_can_be_the_lowest": true, "mass_weighted_distortion_angstrom_root_u": 1.2, "from the edges of 4H-SiC, eV": {"over_valence": 3.48, "under_conduction": -0.34}, "from the edges of amorphous SiO₂, eV": {"over_valence": 5.92, "under_conduction": 1.55}, "at the fixed atoms of charge −3": {"vertical_level_eV": 3.86, "relaxation_energy_eV": 0.38}, "at the fixed atoms of charge −4": {"vertical_level_eV": 3.09, "relaxation_energy_eV": 0.39}, "eV in a cell of twice the area": 3.58}}], "U = E(q+1) + E(q−1) − 2E(q), in eV, by q": {"+1": {"HSE06": 0.72, "HISS": 0.86, "TASK": 0.76, "r²SCAN": 0.71}, "0": {"HSE06": 0.26, "HISS": -0.06, "TASK": -0.76, "r²SCAN": -0.24}, "−1": {"HSE06": 0.18, "HISS": 0.62, "TASK": 0.99, "r²SCAN": 0.69}, "−2": {"HSE06": 0.41, "HISS": 0.4, "TASK": 0.48, "r²SCAN": 0.45}, "−3": {"HSE06": 0.57, "HISS": 0.69, "TASK": 0.5, "r²SCAN": 0.47}}, "charge_states": [{"charge": "+2", "formation_energy_eV": {"HSE06": 3.77, "HISS": 3.8, "r²SCAN": 4.53}, "in_HSE06": {"net_spin_moment_mu_B": 0, "atoms": [{"atom": "C129", "bonds_angstrom": {"C97": 1.5, "Si143": 1.945, "Si145": 1.955, "Si142": 1.993}, "bond_angles_degrees": [102.9, 103.7, 107.3, 108.6, 108.7, 124.6], "iao_charge": -0.74, "iao_charge_in_the_clean_stack": -1.08}, {"atom": "C100", "bonds_angstrom": {"C97": 1.516, "Si85": 1.944, "Si118": 1.982, "Si119": 1.985}, "bond_angles_degrees": [101.4, 103.0, 103.5, 105.4, 120.1, 121.1], "iao_charge": -0.72, "iao_charge_in_the_clean_stack": -1.06}, {"atom": "C98", "bonds_angstrom": {"C97": 1.514, "Si83": 1.954, "Si115": 1.984, "Si112": 1.99}, "bond_angles_degrees": [100.0, 103.5, 103.9, 104.5, 120.6, 121.7], "iao_charge": -0.72, "iao_charge_in_the_clean_stack": -1.06}, {"atom": "C97", "bonds_angstrom": {"C129": 1.5, "C98": 1.514, "C100": 1.516}, "bond_angles_degrees": [118.1, 118.2, 121.4], "iao_charge": 0.17, "iao_charge_in_the_clean_stack": -1.06}, {"atom": "Si82", "bonds_angstrom": {"C64": 1.843, "C70": 1.861, "C65": 1.864}, "bond_angles_degrees": [109.8, 113.0, 113.0], "iao_charge": 0.88, "iao_charge_in_the_clean_stack": 1.07}, {"atom": "Si110", "bonds_angstrom": {"C102": 1.846, "C125": 1.848, "C94": 1.855}, "bond_angles_degrees": [108.7, 112.3, 114.8], "iao_charge": 0.88, "iao_charge_in_the_clean_stack": 1.06}, {"atom": "Si111", "bonds_angstrom": {"C126": 1.844, "C104": 1.844, "C99": 1.855}, "bond_angles_degrees": [108.2, 111.2, 113.9], "iao_charge": 0.86, "iao_charge_in_the_clean_stack": 1.06}], "distances_across_the_defect_angstrom": {"C129–C97": 1.5, "C98–C97": 1.51, "C100–C97": 1.52, "C129–C98": 2.59, "C129–C100": 2.59, "C100–C98": 2.64}, "new_bonds_angstrom": {"C97–C98": 1.51, "C97–C100": 1.52, "C97–C129": 1.5}, "broken_bonds_angstrom": {"Si82–C97": 3.54, "C97–Si110": 3.61, "C97–Si111": 3.58}, "largest_move_of_a_host_atom_angstrom": {"within 5 Å": 2.39, "beyond": 0.15}, "localised_orbitals": [{"eV": 1.62, "spin": "both", "filling": 0.0, "share_on_the_near_atoms": 0.77, "largest_shares": {"C97": 0.34, "C98": 0.06, "C100": 0.06, "C129": 0.05}}, {"eV": 2.1, "spin": "both", "filling": 0.0, "share_on_the_near_atoms": 0.54, "largest_shares": {"Si110": 0.21, "Si111": 0.18, "Si82": 0.06, "C99": 0.05}}, {"eV": 2.34, "spin": "both", "filling": 0.0, "share_on_the_near_atoms": 0.54, "largest_shares": {"Si82": 0.25, "Si111": 0.12, "Si110": 0.09, "C65": 0.04}}], "included_correction_for_periodic_images_eV": 0.32, "near_atoms_angstrom": {"C97": [0.12, 0.46, 0.15], "C129": [0.04, 0.13, 1.61], "C98": [-1.09, 1.11, -0.5], "C100": [1.49, 0.5, -0.5], "Si142": [-0.43, -1.67, 2.33], "Si85": [1.65, 0.49, -2.44], "Si83": [-1.24, 1.2, -2.45], "Si118": [2.93, -0.73, 0.07], "Si112": [-2.94, 0.71, 0.09], "Si143": [-1.3, 1.28, 2.44], "Si145": [1.76, 0.53, 2.44], "Si115": [-0.8, 3.0, 0.06], "Si82": [-0.45, -1.79, -2.52], "Si119": [2.14, 2.28, 0.07], "Si111": [0.86, -3.04, -0.01], "Si110": [-2.22, -2.28, 0.01], "C70": [1.25, -1.26, -3.04], "C65": [-1.71, -0.53, -3.06], "C99": [2.52, -2.45, -0.59], "C126": [0.84, -2.95, 1.84], "C94": [-3.4, -0.98, -0.6], "C125": [-2.15, -2.19, 1.86], "C64": [-0.87, -3.5, -3.08], "C104": [0.41, -4.72, -0.6], "C102": [-2.57, -3.99, -0.59]}}, "change of HSE06's formation energy in a cell of twice the area, eV": -0.05, "higher_forms_without_the_electronic_search": {"r²SCAN": [{"eV_higher": 0.06, "net_spin_moment_mu_B": 0, "new_bonds_angstrom": {"C97–C98": 1.53, "C98–C100": 1.52, "C98–C129": 1.51}, "broken_bonds_angstrom": {"Si83–C98": 3.55, "C98–Si112": 3.59, "C98–Si115": 3.56}}, {"eV_higher": 0.47, "net_spin_moment_mu_B": 0, "new_bonds_angstrom": {"C97–C129": 1.53, "C98–C129": 1.53, "C100–C129": 1.53}, "broken_bonds_angstrom": {"C129–Si142": 3.44, "C129–Si143": 3.45, "C129–Si145": 3.49}}]}}, {"charge": "+1", "formation_energy_eV": {"HSE06": 5.11, "HISS": 5.31, "r²SCAN": 5.48}, "in_HSE06": {"net_spin_moment_mu_B": 1, "atoms": [{"atom": "C129", "bonds_angstrom": {"C100": 1.543, "Si143": 1.919, "Si145": 1.928, "Si142": 1.941}, "bond_angles_degrees": [104.5, 105.4, 106.9, 107.8, 107.9, 123.3], "iao_charge": -0.76, "iao_charge_in_the_clean_stack": -1.08}, {"atom": "C100", "bonds_angstrom": {"C129": 1.543, "C97": 1.562, "C98": 1.567}, "bond_angles_degrees": [117.3, 117.6, 121.1], "iao_charge": -0.05, "iao_charge_in_the_clean_stack": -1.06}, {"atom": "C98", "bonds_angstrom": {"C100": 1.567, "Si115": 1.917, "Si83": 1.92, "Si112": 1.953}, "bond_angles_degrees": [101.3, 103.8, 105.8, 106.3, 118.3, 120.0], "iao_charge": -0.75, "iao_charge_in_the_clean_stack": -1.06}, {"atom": "C97", "bonds_angstrom": {"C100": 1.562, "Si85": 1.912, "Si119": 1.919, "Si118": 1.945}, "bond_angles_degrees": [102.7, 103.3, 105.6, 107.1, 117.8, 119.3], "iao_charge": -0.75, "iao_charge_in_the_clean_stack": -1.06}, {"atom": "Si82", "bonds_angstrom": {"C64": 1.852, "C70": 1.871, "C65": 1.873}, "bond_angles_degrees": [108.7, 111.8, 111.9], "iao_charge": 0.86, "iao_charge_in_the_clean_stack": 1.07}, {"atom": "Si85", "bonds_angstrom": {"C71": 1.868, "C73": 1.892, "C70": 1.898, "C97": 1.912}, "bond_angles_degrees": [107.8, 108.6, 108.7, 109.5, 110.2, 112.1], "iao_charge": 1.05, "iao_charge_in_the_clean_stack": 1.07}, {"atom": "Si110", "bonds_angstrom": {"C102": 1.847, "C125": 1.852, "C94": 1.856}, "bond_angles_degrees": [108.6, 111.6, 114.4], "iao_charge": 0.88, "iao_charge_in_the_clean_stack": 1.06}, {"atom": "Si111", "bonds_angstrom": {"C104": 1.844, "C126": 1.844, "C99": 1.855}, "bond_angles_degrees": [108.2, 110.9, 113.8], "iao_charge": 0.88, "iao_charge_in_the_clean_stack": 1.06}], "distances_across_the_defect_angstrom": {"C129–C100": 1.54, "C100–C97": 1.56, "C100–C98": 1.57, "C129–C98": 2.66, "C129–C97": 2.66, "C98–C97": 2.72}, "new_bonds_angstrom": {"Si85–C97": 1.91, "C97–C100": 1.56, "C97–Si118": 1.95, "C97–Si119": 1.92, "C98–C100": 1.57, "C100–C129": 1.54}, "broken_bonds_angstrom": {"Si82–C97": 3.64, "Si85–C100": 2.98, "C97–Si110": 4.71, "C97–Si111": 3.66, "C100–Si118": 3.03, "C100–Si119": 2.73}, "largest_move_of_a_host_atom_angstrom": {"within 5 Å": 3.0, "beyond": 0.14}, "hirshfeld_spins": {"C100": 0.48}, "hyperfine_couplings_MHz": [{"atom": "C100", "isotope": "C-13", "isotropic": 122.4, "principal_values": [58.4, 58.6, 250.0]}, {"atom": "Si119", "isotope": "Si-29", "isotropic": -74.3, "principal_values": [-84.6, -69.8, -68.6]}, {"atom": "Si115", "isotope": "Si-29", "isotropic": -70.0, "principal_values": [-79.6, -65.9, -64.6]}, {"atom": "C129", "isotope": "C-13", "isotropic": -22.4, "principal_values": [-25.4, -23.0, -18.9]}], "localised_orbitals": [{"eV": 1.06, "spin": "up", "filling": 1.0, "share_on_the_near_atoms": 0.79, "largest_shares": {"C100": 0.36, "C98": 0.06, "C97": 0.06, "C129": 0.06}}, {"eV": 2.45, "spin": "up", "filling": 0.0, "share_on_the_near_atoms": 0.54, "largest_shares": {"Si110": 0.21, "Si111": 0.18, "Si82": 0.07, "C99": 0.05}}, {"eV": 2.47, "spin": "down", "filling": 0.0, "share_on_the_near_atoms": 0.54, "largest_shares": {"Si110": 0.22, "Si111": 0.17, "Si82": 0.06, "C99": 0.05}}, {"eV": 2.69, "spin": "up", "filling": 0.0, "share_on_the_near_atoms": 0.52, "largest_shares": {"Si82": 0.23, "Si111": 0.12, "Si110": 0.09, "C65": 0.04}}], "included_correction_for_periodic_images_eV": 0.08, "near_atoms_angstrom": {"C100": [0.12, 0.43, 0.14], "C129": [0.03, 0.1, 1.64], "C98": [-1.11, 1.16, -0.51], "C97": [1.54, 0.53, -0.51], "Si142": [-0.42, -1.66, 2.32], "Si85": [1.65, 0.49, -2.42], "Si83": [-1.25, 1.2, -2.43], "Si118": [2.92, -0.72, 0.05], "Si112": [-2.92, 0.72, 0.07], "Si143": [-1.27, 1.27, 2.43], "Si145": [1.73, 0.54, 2.44], "Si115": [-0.82, 2.97, 0.04], "Si82": [-0.45, -1.8, -2.48], "Si119": [2.14, 2.26, 0.06], "Si111": [0.86, -3.04, -0.01], "Si110": [-2.21, -2.28, 0.01], "C70": [1.25, -1.26, -3.04], "C65": [-1.7, -0.53, -3.06], "C71": [0.42, 1.71, -3.09], "C99": [2.52, -2.45, -0.59], "C126": [0.84, -2.96, 1.84], "C94": [-3.4, -0.99, -0.6], "C125": [-2.15, -2.2, 1.86], "C73": [3.38, 0.96, -3.03], "C64": [-0.87, -3.5, -3.08], "C104": [0.41, -4.72, -0.6], "C102": [-2.58, -3.99, -0.59]}}, "change of HSE06's formation energy in a cell of twice the area, eV": -0.04, "higher_forms_without_the_electronic_search": {"r²SCAN": [{"eV_higher": 0.07, "net_spin_moment_mu_B": 1, "new_bonds_angstrom": {"C97–C100": 1.57, "C98–C100": 1.57, "C100–C129": 1.56}, "broken_bonds_angstrom": {"Si85–C100": 3.46, "C100–Si118": 3.52, "C100–Si119": 3.56}}, {"eV_higher": 0.42, "net_spin_moment_mu_B": 1, "new_bonds_angstrom": {"C97–C129": 1.59, "C98–C129": 1.58, "C100–C129": 1.59}, "broken_bonds_angstrom": {"C129–Si142": 3.4, "C129–Si143": 3.42, "C129–Si145": 3.47}}, {"eV_higher": 2.22, "net_spin_moment_mu_B": 1}]}}, {"charge": "0", "formation_energy_eV": {"HSE06": 7.17, "HISS": 7.68, "r²SCAN": 7.15}, "in_HSE06": {"net_spin_moment_mu_B": 2, "atoms": [{"atom": "C129", "bonds_angstrom": {"C97": 1.542, "Si143": 1.915, "Si145": 1.926, "Si142": 1.943}, "bond_angles_degrees": [104.7, 106.1, 107.1, 107.5, 108.2, 122.3], "iao_charge": -0.76, "iao_charge_in_the_clean_stack": -1.08}, {"atom": "C100", "bonds_angstrom": {"C97": 1.565, "Si85": 1.917, "Si119": 1.921, "Si118": 1.944}, "bond_angles_degrees": [102.5, 102.5, 105.6, 106.9, 118.4, 119.8], "iao_charge": -0.76, "iao_charge_in_the_clean_stack": -1.06}, {"atom": "C98", "bonds_angstrom": {"C97": 1.562, "Si83": 1.914, "Si115": 1.915, "Si112": 1.962}, "bond_angles_degrees": [101.7, 104.0, 106.2, 106.6, 117.1, 120.1], "iao_charge": -0.75, "iao_charge_in_the_clean_stack": -1.06}, {"atom": "C97", "bonds_angstrom": {"C129": 1.542, "C98": 1.562, "C100": 1.565}, "bond_angles_degrees": [116.7, 117.8, 121.4], "iao_charge": -0.05, "iao_charge_in_the_clean_stack": -1.06}, {"atom": "Si110", "bonds_angstrom": {"C94": 1.863, "C125": 1.87, "C102": 1.874}, "bond_angles_degrees": [108.5, 110.5, 114.5], "iao_charge": 0.71, "iao_charge_in_the_clean_stack": 1.06}, {"atom": "Si82", "bonds_angstrom": {"C64": 1.884, "C70": 1.899, "C65": 1.953}, "bond_angles_degrees": [103.6, 105.2, 110.3], "iao_charge": 0.78, "iao_charge_in_the_clean_stack": 1.07}, {"atom": "Si111", "bonds_angstrom": {"C99": 1.869, "C104": 1.874, "C126": 1.912}, "bond_angles_degrees": [104.2, 104.5, 113.5], "iao_charge": 0.78, "iao_charge_in_the_clean_stack": 1.06}], "distances_across_the_defect_angstrom": {"C129–C97": 1.54, "C98–C97": 1.56, "C100–C97": 1.56, "C129–C98": 2.64, "C129–C100": 2.66, "C100–C98": 2.73}, "new_bonds_angstrom": {"C97–C98": 1.56, "C97–C100": 1.56, "C97–C129": 1.54}, "broken_bonds_angstrom": {"Si82–C97": 3.38, "C97–Si110": 3.57, "C97–Si111": 3.47}, "largest_move_of_a_host_atom_angstrom": {"within 5 Å": 2.35, "beyond": 0.14}, "hirshfeld_spins": {"C97": 0.48, "Si110": 0.33, "Si111": 0.13, "Si82": 0.1}, "hyperfine_couplings_MHz": [{"atom": "Si110", "isotope": "Si-29", "isotropic": -210.3, "principal_values": [-260.5, -185.6, -184.9]}, {"atom": "C97", "isotope": "C-13", "isotropic": 61.9, "principal_values": [29.9, 30.2, 125.6]}, {"atom": "Si111", "isotope": "Si-29", "isotropic": -61.0, "principal_values": [-74.3, -55.0, -53.6]}, {"atom": "Si142", "isotope": "Si-29", "isotropic": -41.2, "principal_values": [-47.4, -39.1, -37.2]}], "localised_orbitals": [{"eV": 1.39, "spin": "up", "filling": 1.0, "share_on_the_near_atoms": 0.79, "largest_shares": {"C97": 0.36, "C98": 0.07, "C100": 0.06, "C129": 0.06}}, {"eV": 1.66, "spin": "up", "filling": 1.0, "share_on_the_near_atoms": 0.55, "largest_shares": {"Si110": 0.28, "Si111": 0.12, "Si82": 0.1, "C94": 0.05}}, {"eV": 3.0, "spin": "down", "filling": 0.0, "share_on_the_near_atoms": 0.51, "largest_shares": {"Si110": 0.24, "Si111": 0.1, "Si82": 0.08, "C94": 0.04}}, {"eV": 3.34, "spin": "down", "filling": 0.0, "share_on_the_near_atoms": 0.67, "largest_shares": {"C97": 0.27}}, {"eV": 3.4, "spin": "up", "filling": 0.0, "share_on_the_near_atoms": 0.42, "largest_shares": {"Si82": 0.15, "Si111": 0.12, "Si110": 0.06, "C65": 0.04}}], "included_correction_for_periodic_images_eV": 0.0, "near_atoms_angstrom": {"C97": [0.1, 0.43, 0.13], "C129": [0.01, 0.11, 1.64], "C100": [1.53, 0.52, -0.51], "C98": [-1.12, 1.16, -0.5], "Si142": [-0.45, -1.66, 2.29], "Si83": [-1.23, 1.18, -2.42], "Si85": [1.67, 0.47, -2.42], "Si82": [-0.35, -1.85, -2.32], "Si118": [2.91, -0.73, 0.04], "Si145": [1.72, 0.54, 2.43], "Si143": [-1.29, 1.28, 2.42], "Si112": [-2.94, 0.71, 0.07], "Si111": [0.83, -2.95, -0.15], "Si115": [-0.82, 2.97, 0.04], "Si119": [2.13, 2.25, 0.05], "Si110": [-2.25, -2.25, 0.02], "C65": [-1.65, -0.57, -3.0], "C126": [0.8, -2.93, 1.76], "C70": [1.29, -1.26, -3.07], "C99": [2.58, -2.46, -0.6], "C125": [-2.2, -2.2, 1.88], "C94": [-3.46, -0.97, -0.58], "C64": [-0.85, -3.51, -3.07], "C104": [0.41, -4.72, -0.6], "C102": [-2.6, -3.99, -0.58]}}, "change of HSE06's formation energy in a cell of twice the area, eV": -0.02, "higher_forms_without_the_electronic_search": {"r²SCAN": [{"eV_higher": 0.05, "net_spin_moment_mu_B": 2, "new_bonds_angstrom": {"C97–C98": 1.57, "C98–C100": 1.58, "C98–C129": 1.55}, "broken_bonds_angstrom": {"Si83–C98": 3.41, "C98–Si112": 3.55, "C98–Si115": 3.43}}, {"eV_higher": 0.48, "net_spin_moment_mu_B": 2}, {"eV_higher": 0.53, "net_spin_moment_mu_B": 0, "new_bonds_angstrom": {"Si82–Si111": 2.62, "C97–C98": 1.54, "C97–C100": 1.59, "C97–C129": 1.53}, "broken_bonds_angstrom": {"Si82–C97": 3.4, "C97–Si110": 3.47, "C97–Si111": 3.46}}, {"eV_higher": 0.57, "net_spin_moment_mu_B": 2, "new_bonds_angstrom": {"C97–C129": 1.59, "C98–C129": 1.58, "C100–C129": 1.59}, "broken_bonds_angstrom": {"C129–Si142": 3.35, "C129–Si143": 3.3, "C129–Si145": 3.46}}, {"eV_higher": 1.52, "net_spin_moment_mu_B": 0}]}}, {"charge": "−1", "formation_energy_eV": {"HSE06": 9.49, "HISS": 9.99, "r²SCAN": 8.58}, "in_HSE06": {"net_spin_moment_mu_B": 3, "atoms": [{"atom": "C129", "bonds_angstrom": {"Si142": 1.84, "Si143": 1.841, "Si145": 1.846}, "bond_angles_degrees": [112.8, 113.3, 113.4], "iao_charge": -0.93, "iao_charge_in_the_clean_stack": -1.08}, {"atom": "C100", "bonds_angstrom": {"Si85": 1.835, "Si118": 1.839, "Si119": 1.842}, "bond_angles_degrees": [113.6, 113.7, 114.7], "iao_charge": -0.91, "iao_charge_in_the_clean_stack": -1.06}, {"atom": "C98", "bonds_angstrom": {"Si83": 1.838, "Si115": 1.84, "Si112": 1.842}, "bond_angles_degrees": [113.3, 114.1, 114.9], "iao_charge": -0.91, "iao_charge_in_the_clean_stack": -1.06}, {"atom": "C97", "bonds_angstrom": {"Si82": 1.835, "Si111": 1.84, "Si110": 1.841}, "bond_angles_degrees": [113.5, 113.7, 115.1], "iao_charge": -0.91, "iao_charge_in_the_clean_stack": -1.06}], "distances_across_the_defect_angstrom": {"C129–C100": 3.18, "C129–C98": 3.2, "C129–C97": 3.21, "C98–C97": 3.35, "C100–C97": 3.36, "C100–C98": 3.36}, "largest_move_of_a_host_atom_angstrom": {"within 5 Å": 0.16, "beyond": 0.03}, "hirshfeld_spins": {"C97": 0.49, "C100": 0.49, "C98": 0.49, "C129": 0.49}, "hyperfine_couplings_MHz": [{"atom": "C129", "isotope": "C-13", "isotropic": 58.5, "principal_values": [41.5, 41.6, 92.3]}, {"atom": "C100", "isotope": "C-13", "isotropic": 47.3, "principal_values": [29.3, 29.3, 83.2]}, {"atom": "C97", "isotope": "C-13", "isotropic": 46.3, "principal_values": [28.2, 28.2, 82.4]}, {"atom": "C98", "isotope": "C-13", "isotropic": 46.3, "principal_values": [28.4, 28.4, 82.1]}], "localised_orbitals": [{"eV": 0.39, "spin": "up", "filling": 1.0, "share_on_the_near_atoms": 0.64, "largest_shares": {"C97": 0.24, "C100": 0.2, "C98": 0.08}}, {"eV": 0.6, "spin": "up", "filling": 1.0, "share_on_the_near_atoms": 0.59, "largest_shares": {"C98": 0.26, "C97": 0.11, "C100": 0.06, "C129": 0.06}}, {"eV": 0.63, "spin": "up", "filling": 1.0, "share_on_the_near_atoms": 0.69, "largest_shares": {"C129": 0.36, "C100": 0.14}}, {"eV": 0.8, "spin": "down", "filling": 1.0, "share_on_the_near_atoms": 0.69, "largest_shares": {"C129": 0.17, "C98": 0.13, "C100": 0.13, "C97": 0.12}}, {"eV": 2.78, "spin": "down", "filling": 0.0, "share_on_the_near_atoms": 0.76, "largest_shares": {"C97": 0.28, "C100": 0.23, "C98": 0.07}}, {"eV": 2.88, "spin": "down", "filling": 0.0, "share_on_the_near_atoms": 0.74, "largest_shares": {"C98": 0.33, "C97": 0.12, "C100": 0.11}}, {"eV": 3.04, "spin": "down", "filling": 0.0, "share_on_the_near_atoms": 0.74, "largest_shares": {"C129": 0.38, "C100": 0.11}}], "included_correction_for_periodic_images_eV": 0.09, "near_atoms_angstrom": {"C129": [0.01, 0.01, 1.92], "C100": [1.86, 0.53, -0.62], "C98": [-1.41, 1.33, -0.63], "C97": [-0.47, -1.89, -0.64], "Si142": [-0.43, -1.72, 2.39], "Si143": [-1.27, 1.23, 2.41], "Si145": [1.72, 0.49, 2.42], "Si85": [1.69, 0.48, -2.45], "Si83": [-1.29, 1.22, -2.46], "Si82": [-0.43, -1.72, -2.46], "Si115": [-0.84, 2.95, 0.03], "Si118": [2.98, -0.76, 0.04], "Si119": [2.13, 2.22, 0.05], "Si110": [-2.15, -2.21, 0.04], "Si111": [0.86, -2.97, 0.03], "Si112": [-3.0, 0.73, 0.05], "C65": [-1.72, -0.5, -3.11]}}, "change of HSE06's formation energy in a cell of twice the area, eV": -0.05, "higher_forms_without_the_electronic_search": {"HSE06": [{"eV_higher": 0.19, "net_spin_moment_mu_B": 1}], "r²SCAN": [{"eV_higher": 0.17, "net_spin_moment_mu_B": 1}, {"eV_higher": 0.81, "net_spin_moment_mu_B": 1, "new_bonds_angstrom": {"Si82–Si110": 2.61, "Si82–Si111": 2.58, "C97–C98": 1.57, "C97–C100": 1.57, "C97–C129": 1.55}, "broken_bonds_angstrom": {"Si82–C97": 3.23, "C97–Si110": 3.5, "C97–Si111": 3.5}}, {"eV_higher": 1.11, "net_spin_moment_mu_B": 3, "new_bonds_angstrom": {"C97–C98": 1.57, "C97–C100": 1.57, "C97–C129": 1.55}, "broken_bonds_angstrom": {"Si82–C97": 3.37, "C97–Si110": 3.44, "C97–Si111": 3.43}}]}}, {"charge": "−2", "formation_energy_eV": {"HSE06": 11.99, "HISS": 12.92, "r²SCAN": 10.69}, "in_HSE06": {"net_spin_moment_mu_B": 2, "atoms": [{"atom": "C129", "bonds_angstrom": {"Si143": 1.835, "Si142": 1.838, "Si145": 1.839}, "bond_angles_degrees": [113.9, 114.7, 114.9], "iao_charge": -0.87, "iao_charge_in_the_clean_stack": -1.08}, {"atom": "C100", "bonds_angstrom": {"Si119": 1.794, "Si85": 1.807, "Si118": 1.808}, "bond_angles_degrees": [111.1, 112.7, 114.4], "iao_charge": -1.11, "iao_charge_in_the_clean_stack": -1.06}, {"atom": "C98", "bonds_angstrom": {"Si83": 1.837, "Si115": 1.838, "Si112": 1.841}, "bond_angles_degrees": [113.9, 114.4, 116.4], "iao_charge": -0.87, "iao_charge_in_the_clean_stack": -1.06}, {"atom": "C97", "bonds_angstrom": {"Si110": 1.788, "Si82": 1.797, "Si111": 1.802}, "bond_angles_degrees": [111.2, 112.6, 114.7], "iao_charge": -1.16, "iao_charge_in_the_clean_stack": -1.06}], "distances_across_the_defect_angstrom": {"C129–C100": 3.16, "C129–C97": 3.21, "C129–C98": 3.26, "C100–C97": 3.32, "C100–C98": 3.34, "C98–C97": 3.34}, "largest_move_of_a_host_atom_angstrom": {"within 5 Å": 0.18, "beyond": 0.04}, "hirshfeld_spins": {"C98": 0.54, "C129": 0.54, "C100": 0.15, "C97": 0.09}, "hyperfine_couplings_MHz": [{"atom": "C129", "isotope": "C-13", "isotropic": 80.2, "principal_values": [50.4, 51.9, 138.2]}, {"atom": "C98", "isotope": "C-13", "isotropic": 65.3, "principal_values": [35.2, 35.8, 124.8]}, {"atom": "C100", "isotope": "C-13", "isotropic": 32.3, "principal_values": [23.6, 24.1, 49.3]}, {"atom": "C97", "isotope": "C-13", "isotropic": 16.5, "principal_values": [11.5, 12.0, 26.0]}], "localised_orbitals": [{"eV": 1.02, "spin": "down", "filling": 1.0, "share_on_the_near_atoms": 0.66, "largest_shares": {"C97": 0.18, "C100": 0.16, "C129": 0.1, "C98": 0.08}}, {"eV": 1.56, "spin": "up", "filling": 1.0, "share_on_the_near_atoms": 0.73, "largest_shares": {"C100": 0.32, "C97": 0.13, "C129": 0.11}}, {"eV": 1.85, "spin": "up", "filling": 1.0, "share_on_the_near_atoms": 0.74, "largest_shares": {"C97": 0.38, "C100": 0.18}}, {"eV": 2.26, "spin": "down", "filling": 1.0, "share_on_the_near_atoms": 0.76, "largest_shares": {"C97": 0.3, "C100": 0.27}}, {"eV": 3.2, "spin": "down", "filling": 0.0, "share_on_the_near_atoms": 0.75, "largest_shares": {"C98": 0.3, "C100": 0.12, "C129": 0.1, "C97": 0.07}}, {"eV": 3.52, "spin": "down", "filling": 0.0, "share_on_the_near_atoms": 0.71, "largest_shares": {"C129": 0.34, "C98": 0.17}}], "included_correction_for_periodic_images_eV": 0.34, "near_atoms_angstrom": {"C129": [0.01, 0.02, 1.96], "C100": [1.82, 0.54, -0.59], "C97": [-0.48, -1.85, -0.61], "C98": [-1.42, 1.36, -0.64], "Si142": [-0.43, -1.72, 2.36], "Si85": [1.69, 0.49, -2.39], "Si82": [-0.44, -1.73, -2.4], "Si143": [-1.28, 1.24, 2.41], "Si145": [1.73, 0.5, 2.41], "Si83": [-1.28, 1.22, -2.47], "Si118": [2.95, -0.72, 0.03], "Si111": [0.82, -2.94, 0.0], "Si110": [-2.12, -2.22, 0.01], "Si119": [2.14, 2.2, 0.03], "Si115": [-0.83, 2.96, 0.03], "Si112": [-3.01, 0.72, 0.05], "C65": [-1.72, -0.5, -3.11]}}, "change of HSE06's formation energy in a cell of twice the area, eV": 0.0, "higher_forms_without_the_electronic_search": {"r²SCAN": [{"eV_higher": 0.6, "net_spin_moment_mu_B": 0}]}}, {"charge": "−3", "formation_energy_eV": {"HSE06": 14.89, "HISS": 16.25, "r²SCAN": 13.25}, "in_HSE06": {"net_spin_moment_mu_B": 1, "atoms": [{"atom": "C129", "bonds_angstrom": {"Si142": 1.831, "Si143": 1.831, "Si145": 1.834}, "bond_angles_degrees": [114.8, 115.5, 115.6], "iao_charge": -0.85, "iao_charge_in_the_clean_stack": -1.08}, {"atom": "C100", "bonds_angstrom": {"Si118": 1.784, "Si119": 1.785, "Si85": 1.793}, "bond_angles_degrees": [111.9, 111.9, 115.6], "iao_charge": -1.17, "iao_charge_in_the_clean_stack": -1.06}, {"atom": "C98", "bonds_angstrom": {"Si112": 1.784, "Si115": 1.785, "Si83": 1.791}, "bond_angles_degrees": [111.7, 112.4, 115.6], "iao_charge": -1.18, "iao_charge_in_the_clean_stack": -1.06}, {"atom": "C97", "bonds_angstrom": {"Si111": 1.784, "Si110": 1.784, "Si82": 1.789}, "bond_angles_degrees": [111.8, 111.9, 116.0], "iao_charge": -1.18, "iao_charge_in_the_clean_stack": -1.06}], "distances_across_the_defect_angstrom": {"C129–C100": 3.18, "C129–C98": 3.22, "C129–C97": 3.22, "C100–C97": 3.33, "C98–C97": 3.33, "C100–C98": 3.34}, "largest_move_of_a_host_atom_angstrom": {"within 5 Å": 0.14, "beyond": 0.05}, "hirshfeld_spins": {"C129": 0.55}, "hyperfine_couplings_MHz": [{"atom": "C129", "isotope": "C-13", "isotropic": 154.0, "principal_values": [92.9, 92.9, 276.1]}, {"atom": "Si142", "isotope": "Si-29", "isotropic": 31.4, "principal_values": [29.5, 31.1, 33.6]}, {"atom": "Si143", "isotope": "Si-29", "isotropic": 30.5, "principal_values": [28.5, 30.3, 32.8]}, {"atom": "C100", "isotope": "C-13", "isotropic": 21.0, "principal_values": [15.3, 15.4, 32.5]}], "localised_orbitals": [{"eV": 2.44, "spin": "up", "filling": 1.0, "share_on_the_near_atoms": 0.76, "largest_shares": {"C100": 0.27, "C97": 0.22, "C98": 0.11}}, {"eV": 2.57, "spin": "up", "filling": 1.0, "share_on_the_near_atoms": 0.73, "largest_shares": {"C98": 0.28, "C97": 0.17, "C100": 0.12}}, {"eV": 2.57, "spin": "down", "filling": 1.0, "share_on_the_near_atoms": 0.76, "largest_shares": {"C97": 0.27, "C100": 0.21, "C98": 0.11}}, {"eV": 2.7, "spin": "down", "filling": 1.0, "share_on_the_near_atoms": 0.73, "largest_shares": {"C98": 0.27, "C100": 0.17, "C97": 0.12}}, {"eV": 3.88, "spin": "down", "filling": 0.0, "share_on_the_near_atoms": 0.68, "largest_shares": {"C129": 0.43}}], "included_correction_for_periodic_images_eV": 0.75, "near_atoms_angstrom": {"C129": [0.02, 0.01, 1.98], "C100": [1.84, 0.52, -0.58], "C98": [-1.4, 1.33, -0.6], "C97": [-0.46, -1.87, -0.6], "Si85": [1.69, 0.48, -2.37], "Si142": [-0.43, -1.73, 2.35], "Si83": [-1.29, 1.22, -2.38], "Si82": [-0.43, -1.72, -2.38], "Si143": [-1.28, 1.24, 2.38], "Si145": [1.73, 0.5, 2.4], "Si115": [-0.87, 2.92, 0.0], "Si119": [2.13, 2.18, 0.02], "Si110": [-2.11, -2.2, 0.01], "Si118": [2.97, -0.72, 0.02], "Si112": [-2.97, 0.76, 0.02], "Si111": [0.82, -2.95, 0.0], "C65": [-1.71, -0.5, -3.09]}}, "change of HSE06's formation energy in a cell of twice the area, eV": -0.04}, {"charge": "−4", "formation_energy_eV": {"HSE06": 18.37, "HISS": 20.27, "r²SCAN": 16.28}, "in_HSE06": {"net_spin_moment_mu_B": 0, "atoms": [{"atom": "C129", "bonds_angstrom": {"Si143": 1.775, "Si145": 1.776, "Si142": 1.776}, "bond_angles_degrees": [113.7, 114.4, 114.5], "iao_charge": -1.18, "iao_charge_in_the_clean_stack": -1.08}, {"atom": "C100", "bonds_angstrom": {"Si85": 1.769, "Si118": 1.779, "Si119": 1.779}, "bond_angles_degrees": [113.5, 113.6, 114.9], "iao_charge": -1.18, "iao_charge_in_the_clean_stack": -1.06}, {"atom": "C98", "bonds_angstrom": {"Si83": 1.77, "Si112": 1.781, "Si115": 1.781}, "bond_angles_degrees": [113.2, 114.0, 114.8], "iao_charge": -1.18, "iao_charge_in_the_clean_stack": -1.06}, {"atom": "C97", "bonds_angstrom": {"Si82": 1.769, "Si111": 1.779, "Si110": 1.78}, "bond_angles_degrees": [113.4, 113.4, 115.2], "iao_charge": -1.18, "iao_charge_in_the_clean_stack": -1.06}], "distances_across_the_defect_angstrom": {"C129–C100": 3.22, "C129–C98": 3.24, "C129–C97": 3.25, "C100–C97": 3.35, "C98–C97": 3.36, "C100–C98": 3.37}, "largest_move_of_a_host_atom_angstrom": {"within 5 Å": 0.16, "beyond": 0.11}, "localised_orbitals": [{"eV": 1.59, "spin": "both", "filling": 1.0, "share_on_the_near_atoms": 0.63, "largest_shares": {"C129": 0.15, "C98": 0.12, "C97": 0.12, "C100": 0.12}}, {"eV": 2.95, "spin": "both", "filling": 1.0, "share_on_the_near_atoms": 0.76, "largest_shares": {"C97": 0.27, "C100": 0.21, "C98": 0.1}}, {"eV": 3.08, "spin": "both", "filling": 1.0, "share_on_the_near_atoms": 0.73, "largest_shares": {"C98": 0.3, "C97": 0.13, "C100": 0.12}}, {"eV": 3.2, "spin": "both", "filling": 1.0, "share_on_the_near_atoms": 0.75, "largest_shares": {"C129": 0.41, "C100": 0.11}}], "included_correction_for_periodic_images_eV": 1.32, "near_atoms_angstrom": {"C129": [0.01, 0.01, 1.96], "C100": [1.86, 0.53, -0.62], "C98": [-1.41, 1.34, -0.63], "C97": [-0.46, -1.89, -0.63], "Si142": [-0.41, -1.67, 2.38], "Si143": [-1.23, 1.19, 2.4], "Si85": [1.69, 0.48, -2.38], "Si145": [1.67, 0.48, 2.41], "Si83": [-1.28, 1.22, -2.39], "Si82": [-0.43, -1.72, -2.39], "Si115": [-0.86, 2.91, 0.01], "Si119": [2.13, 2.16, 0.02], "Si110": [-2.09, -2.2, 0.02], "Si118": [2.96, -0.72, 0.02], "Si112": [-2.96, 0.75, 0.03], "Si111": [0.82, -2.94, 0.01], "C65": [-1.71, -0.5, -3.11]}}, "change of HSE06's formation energy in a cell of twice the area, eV": 0.07}], "to_add_to_HSE06's_formation_energies_eV": {"with Si from 4H-SiC that is in equilibrium with the element C": -0.55}, "charges_tried_and_not_held": {"r²SCAN": {"+4": "a hole lay in the stack's own filled states, wholly or in part"}}, "agreement_of_the_functionals": {"formation_energies_of_one_sign": "7 of 7"}, "run_times": ["r²SCAN relaxation in our DFT code, 38 runs (279 to 280 atoms): 40 to 600 s each on 16 vCPUs (AMD EPYC, AMD EPYC 9755, Intel Xeon, Intel Xeon 6975P-C).", "search of the defect's forms with the learned potential PET-MAD, 2 runs (279 atoms): 448 to 521 s each on 16 vCPUs (Intel Xeon).", "r²SCAN single point with a search for lower states in our DFT code, 8 runs (279 to 280 atoms): 90 to 634 s each on 16 vCPUs (AMD EPYC, Intel Xeon, Intel Xeon 6975P-C).", "r²SCAN rough single points on the proposed forms in our DFT code, 4 runs (279 atoms): 104 to 153 s each on 16 vCPUs (AMD EPYC, Intel Xeon, Intel Xeon 6975P-C).", "relaxations with a learned potential, and not DFT, 14 runs (279 atoms): 6 to 15 s each on one shared H100.", "HSE06 relaxation in our DFT code, 12 runs (279 to 280 atoms): 263 to 2,668 s each on 16 vCPUs (AMD EPYC, Intel Xeon, Intel Xeon 6975P-C).", "HSE06 single point with a search for lower states in our DFT code (280 atoms): 31 s on one H200.", "HSE06 single point with a search for lower states in our DFT code, 7 runs (279 atoms): 451 to 2,680 s each on 32 vCPUs (AMD EPYC, Intel Xeon).", "HISS single point with a search for lower states in our DFT code, 7 runs (279 atoms): 50 to 106 s each on one H100.", "HISS single point with a search for lower states in our DFT code (280 atoms): 70 s on one H200.", "TASK single point with a search for lower states in our DFT code, 7 runs (279 atoms): 11 to 30 s each on one H100.", "TASK single point with a search for lower states in our DFT code (280 atoms): 89 s on 16 vCPUs (AMD EPYC).", "HSE06 single point with a search for lower states in our DFT code, 12 runs (279 atoms): 31 to 199 s each on one H100.", "HSE06 relaxation in our DFT code (560 atoms): 70 s on one H200.", "HSE06 relaxation in our DFT code, 7 runs (559 atoms): 36 to 75 s each on one H100."]}